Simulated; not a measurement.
{"formula": "MnH2S2", "space_group": "C2/m", "property": "orbital make-up of the electronic states", "method": {"name": "r²SCAN+rVV10, with Löwdin's projections of the states", "program": "our DFT code", "known_error": "In our tests on 61 crystals, our DFT code and VASP agreed within 0.05 eV on a centre and 1 point on a share nine times in ten, but another choice of orbitals often changes a share by 10 to 60% of itself, and typically moves a centre by 0.1 eV, or by 0.3 for an early metal's d and 0.7 for a metal's p."}, "notes": ["Our DFT code projects the states on free atoms' orbitals, made orthogonal by Löwdin's method, and our own script averages over energy, so counts and shares are approximate.", "A shell's centre is the mean energy of the middle 80% of its filled states, over all its element's atoms, and its marks are the means around their 10% and 90% points. Its count includes its share of the bonds, so a formally empty shell has one too.", "Energies are from the valence-band top, and states are counted down to −12 eV, or −17 for S 3p. A shell may have gaps between its marks, so its centre is a mean and needn't be a level. Weight in a distant band can pull a mark far out, and the centre too.", "The shares of the highest filled and the lowest empty state are means over any states that are degenerate with them. Those within 0.3 eV can differ, since a flatter band nearby can outweigh that state.", "The rest of the states lies in shells that aren't named, such as most elements' outer s, or in no orbital, as between the atoms. Most metals' empty p shells aren't projected on, so their neighbours' counts and shares take in part of that weight.", "The remaining notes are on the crystal's structure and ground state.", "A non-collinear magnetic order, of which none was calculated, may be lower.", "Without a U, the gap in r²SCAN+rVV10 of a compound with moments on an open d shell can be several times too narrow.", "r²SCAN+rVV10 can choose the wrong magnetic order, or give one to a crystal that really has none."], "caution": "The crystal's structure or ground state is in some doubt; see the notes after the results.", "structure": {"cell": {"a": 5.735, "b": 3.338, "c": 8.382, "beta": 90.98}, "sites": [["Mn", "2a", 0, 0, 0], ["H", "4i", 0.0511, 0, 0.5281], ["S", "4i", 0.3306, 0, 0.8419]], "relaxed_in": "r²SCAN+rVV10", "starting_structure": "a calculated one from the Alexandria database"}, "values": {"filled_shells": {"Mn 3d": {"electrons_per_atom": 5.3, "centre_eV": -3.67, "lower_mark_eV": -5.3, "upper_mark_eV": -2.0}, "H 1s": {"electrons_per_atom": 1.0, "centre_eV": -5.0, "lower_mark_eV": -5.7, "upper_mark_eV": -4.4}, "S 3p": {"electrons_per_atom": 4.5, "centre_eV": -3.25, "lower_mark_eV": -5.5, "upper_mark_eV": -1.1}}, "shares_within_0.3_eV_of_the_valence_band_top_percent": {"S 3p": 92, "Mn 3d": 6, "the rest": 2}, "shares_within_0.3_eV_of_the_conduction_band_bottom_percent": {"Mn 3d": 65, "S 3p": 30, "the rest": 5}, "shares_of_the_highest_filled_state_percent": {"S 3p": 98, "Mn 3d": 1, "the rest": 2}, "shares_of_the_lowest_empty_state_percent": {"Mn 3d": 85, "S 3p": 6, "the rest": 9}}, "ground_state": {"method": "r²SCAN+rVV10", "program": "our DFT code", "energy_above_hull_meV_per_atom": 79, "magnetic_order": "antiferromagnetic"}, "notes_on_the_results": {"notes": ["The remaining notes are on the crystal's structure and ground state.", "In its magnetic order, a distortion shifts atoms by up to 0.03 Å, which is averaged out in the structure that is given."]}, "run_times": {"this_property": ["Our DFT code, r²SCAN+rVV10 single point with density of states (20 atoms, 108 k-points, 595-point k-mesh for the density of states, spin-polarised): 49 s on 16 vCPUs (Intel Xeon)."]}}